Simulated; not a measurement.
{"formula": "Li3AuGa2", "space_group": "I4_1/amd", "property": "Mössbauer parameters", "of": {"nucleus": "197Au"}, "method": {"name": "r²SCAN", "program": "dft", "known_error": "Those of linear gold(I) were 11 to 38% too small, and those of square-planar gold(III) up to 1.9 mm/s off, most of all where the measured one is near zero."}, "notes": ["Spin–orbit coupling is left out, which can move the gradients at and beside Au. In our tests it moved some heavy elements' by next to nothing, and Bi's in Bi₂Se₃ by over half.", "The line was fitted to shifts from −1.47 to +2.45 mm/s, so one outside that range may be further off."], "caution": "Some of these results are doubtful; see the notes after them.", "structure": {"origin_choice": 2, "cell": {"a": 4.346, "c": 18.632}, "sites": [["Li", "4a", 0, 0.75, 0.125], ["Li", "8e", 0, 0.25, 0.2081], ["Au", "4b", 0, 0.25, 0.375], ["Ga", "8e", 0, 0.25, 0.042]], "relaxed_in": "r²SCAN", "starting_structure": "a guess, made by putting other elements into another crystal's structure, and relaxing or resizing it with learned potentials"}, "values": {"sites": {"Au": {"isomer_shift_mm_per_s": null, "quadrupole_splitting_mm_per_s": -0.38}}}, "ground_state": {"method": "r²SCAN", "program": "dft", "energy_above_hull_meV_per_atom": 0, "magnetic_order": "none"}, "notes_on_the_results": {"notes": ["The parameters are for atoms at rest. Velocities are for the γ ray of 77.3 keV. The splitting has the sign of eQVzz, for the ground level's tabulated quadrupole moment Q of +547 mb (Stone, IAEA, INDC(NDS)-0833, 2021).", "At Au the isomer shift comes out as +3.85 mm/s.", "At Au, a coarser mesh of k-points changes the quadrupole splitting by 0.11 mm/s.", "So its gradient, in 10²¹ V/m², isn't given as a value: Vzz = −3.59 along c and η = 0.", "By Löwdin's projections in the DFT code, Au's d orbitals hold 9.67 electrons, and dxy + dx²−y² − (dxz + dyz)/2 − dz² is +0.01, with z along the axis of Vzz. These counts move charge from anions to cations, so they compare only between sites with like neighbours, and to about 0.03 electron. A positive imbalance makes Vzz more positive, but uneven p orbitals, which aren't counted, often outweigh it.", "The isomer shift is against a source in Pt, from the density at the nucleus by a straight line that is fitted to the measured shifts of 12 sites. It misses those by nearly a fifth of their range, so the shift isn't given as a value."]}, "run_times": {"this_property": ["r²SCAN single point with electric field gradients (12 atoms, 1,125 k-points): 38 s on 4 vCPUs (Intel Xeon).", "r²SCAN single point with electric field gradients on a coarser k-mesh as a check (12 atoms, 512 k-points): 10 s on 4 vCPUs (Intel Xeon).", "r²SCAN single point (12 atoms, 512 k-points): 18 s on 4 vCPUs (Intel Xeon).", "Together these used 4.4 vCPU-minutes."]}}